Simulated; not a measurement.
{"formula": "TmAs", "space_group": "Fm-3m", "property": "relaxed structure and ground state", "method": {"name": "HSEsol", "program": "our DFT code", "in_general": "The crystal is relaxed with density functional theory in our DFT code, a plane-wave PAW code, using HSEsol, a hybrid of PBEsol with a quarter of exact exchange at short range, with spin. DFT starts from a learned potential's guess (PET-MAD or PET-OMat) where that lies near the starting structure, and from the starting structure too where the guess goes far. A few collinear magnetic orders are tried wherever a moment survives, and the relaxation keeps the starting symmetry unless such an order lowers it. All this is at 0 K, for perfectly ordered crystals, without zero-point energy, spin–orbit coupling, a Hubbard U or long-range dispersion forces. Here r²SCAN relaxes each crystal first and searches its magnetic orders. HSEsol then relaxes it again on a coarser k-mesh, and its energy is corrected to the usual mesh by the change that r²SCAN shows between the two. In HSE06, where we tested it, that leaves an error of about 2 meV per atom in an insulator, and up to 20 in a metal. Where both functionals give a crystal no moments and a gap of over 0.15 eV, and r²SCAN shows that the coarser mesh displaces its structure, that is corrected in the same way.", "caveats": ["Holding 4f in the core can leave false steps in formation energy against La and Lu, which keep it in the valence. We haven't measured them in HSEsol. A frozen 4f shell overstates the lanthanides' contraction. In our r²SCAN tests against measured cells, insulators' volumes were typically 2% too large with Pr or Nd and 1 to 2% too small with Dy to Tm, against 0.5% too large with Y, La or Lu.", "HSEsol keeps HSE06's screening length, which HSE06's authors chose partly by its agreement with 13 solids' measured band gaps.", "Our PAW files hold the 4f electrons of Tm in the core, as those of a trivalent ion, so its 4f moments and levels are left out unless a method treats that shell by name."]}, "notes": ["Tm is calculated as trivalent, with its 4f electrons held in the core, so their moment and levels are left out. Its PAW file is pslibrary's, regenerated by Quantum ESPRESSO 7.5's atomic code with an added f projector that was set by agreement with VASP.", "Holding 4f in the core can leave false steps in formation energy against La and Lu, which keep it in the valence. We haven't measured them in HSEsol. A frozen 4f shell overstates the lanthanides' contraction. In our r²SCAN tests against measured cells, insulators' volumes were typically 2% too large with Pr or Nd and 1 to 2% too small with Dy to Tm, against 0.5% too large with Y, La or Lu.", "HSEsol began from r²SCAN's result, and ran on a coarser k-mesh. Its energy is corrected to the usual mesh by the change that r²SCAN shows between the two, which in a metal leaves it uncertain by 5 to 20 meV per atom."], "structure": {"cell": {"a": 5.665}, "sites": [["Tm", "4a", 0, 0, 0], ["As", "4b", 0.5, 0.5, 0.5]], "relaxed_in": "HSEsol", "starting_structure": "a measured one from the Crystallography Open Database", "before_relaxation": {"space_group": "Fm-3m", "cell": {"a": 5.711}, "sites": [["Tm", "4a", 0, 0, 0], ["As", "4b", 0.5, 0.5, 0.5]]}}, "values": {"volume_Å3_per_atom": 22.73, "density_g_per_cm3": 8.91, "formation_energy_eV_per_atom": -1.765, "band_gap_eV": 0.0, "magnetic_order_without_4f_moments": "none"}, "measured": ["Measured at an unlisted temperature: a = 5.711 Å (Wyckoff, Crystal Structures, volume 1, 1963; COD 9008750). The relaxed volume is 2.4% smaller."], "notes_on_the_results": {"notes": ["Relaxed TmAs: space group Fm-3m, 2 atoms in the primitive cell, 22.73 Å³ per atom, 8.91 g/cm³", "Neighbours: Tm has 6 As at 2.83 Å [TmAs₆ octahedron]. As has 6 Tm at 2.83 Å.", "Formation energy: −1.765 eV per atom, from hcp Tm (space group P6_3/mmc, with weak ferromagnetic 5d moments in HSEsol) and black As (space group Cmce; HSEsol puts this form 19 meV per atom lower than grey As).", "Magnetism: no moments. Tm's 4f moment is left out, since its 4f electrons are held in the core. No lower state with moments came from a search in r²SCAN.", "r²SCAN had relaxed the crystal to 23.34 Å³ per atom.", "Band gap (HSEsol): none, so it is a metal."]}, "run_times": {"this_calculation": ["Our DFT code, r²SCAN single point, 6 runs (2 atoms): from 2 s (6×6×6 k-mesh, spin-polarised) to 6 s (11×11×11 k-mesh, spin-polarised, light settings) on 4 vCPUs, summing to 18 s.", "Our DFT code, r²SCAN relaxation, 2 runs (2 atoms, 4 steps): 5 s (2,000 k-points) and 17 s (17×17×17 k-mesh) on 4 vCPUs.", "Our DFT code, HSEsol relaxation (2 atoms, 1,024 k-points, 5 steps): 3.1 min on 16 vCPUs (AMD EPYC).", "Together these used 52 vCPU-minutes."]}}